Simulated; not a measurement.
{"formula": "Na2CdTeS", "space_group": "P3m1", "property": "relaxed structure and formation energy", "method": {"name": "r²SCAN+rVV10", "program": "dft"}, "notes": ["A learned potential took the relaxation's first steps, and DFT finished it. No distortion of lower symmetry was looked for, except any that an order of spins or orbitals brings, so the crystal may be unstable against one.", "The values with spin–orbit coupling rest on a further run, with no atom moved. All the others leave it out.", "The hull is built from a list of measured and predicted phases of these elements, in the same method. Most of those were relaxed by a learned potential and then loosely by DFT, which in a few left the potential's cell as it was.", "A label such as Na1 counts that element's sites, in the structure's order.", "The formation energy is relative to bcc Na, hcp Cd, trigonal Te and orthorhombic S₈.", "Our list of phases has no other structure of this formula, so none was compared.", "The gap in r²SCAN+rVV10 is typically 20 to 30% too narrow, by our tests.", "With spin–orbit coupling a gap in r²SCAN+rVV10 is usually too narrow, so it needn't be nearer the real one than the gap without."], "values": {"formation_energy_eV_per_atom": -0.999, "energy_above_hull_meV_per_atom": 1, "cohesive_energy_eV_per_atom": 2.83, "band_gap_eV": 1.92, "gap_is_direct": true, "least_direct_gap_eV": 1.92, "density_g_per_cm3": 4.1, "volume_Å3_per_atom": 25.78, "magnetic_order": "none", "formation_energy_with_spin_orbit_eV_per_atom": -0.995, "band_gap_with_spin_orbit_eV": 1.69, "least_direct_gap_with_spin_orbit_eV": 1.69, "dimensions_of_bonding": 3, "is_polar": true, "nearest_neighbours_Å": {"Cd–S": 2.53, "Na–S": 2.69, "Cd–Te": 2.88}, "neighbours": {"Na1": "3 S at 2.69 Å and 1 Te at 3.17 Å [NaS₃Te, with angles of 101 and 116°]", "Na2": "3 S at 2.99 Å, 3 Na at 3.27 Å and 3 Te at 3.33 Å [NaS₃Te₃ octahedron, angles 86 to 100°]", "Cd": "1 S at 2.53 Å and 3 Te at 2.88 Å [CdSTe₃ tetrahedron, angles 105 to 114°]", "Te": "3 Cd at 2.88 Å and 4 Na (1 at 3.17 and 3 at 3.33 Å)", "S": "1 Cd at 2.53 Å and 6 Na (3 at 2.69 and 3 at 2.99 Å)"}, "shortest_distances_of_other_pairs_Å": {"Na–Cd": 3.33}, "lowest_mixture_of_other_formulas": [{"formula": "Na4Cd3S5", "space_group": "Pnma", "share_of_atoms": 0.48, "formation_energy_eV_per_atom": -1.069, "structure_is_by_analogy": true}, {"formula": "Na4Cd3Te5", "space_group": "Pnma", "share_of_atoms": 0.32, "formation_energy_eV_per_atom": -0.829, "structure_is_by_analogy": true}, {"formula": "Na2Te", "space_group": "Fm-3m", "share_of_atoms": 0.2, "formation_energy_eV_per_atom": -1.104, "structure_is_from": "the Materials Project"}], "energy_above_that_mixture_meV_per_atom": 1}, "structure": {"cell": {"a": 4.574, "c": 7.116}, "sites": [["Na", "1a", 0, 0, 0], ["Na", "1b", "1/3", "2/3", 0.2699], ["Cd", "1c", "2/3", "1/3", 0.716], ["Te", "1a", 0, 0, 0.5539], ["S", "1c", "2/3", "1/3", 0.072]], "relaxed_in": "r²SCAN+rVV10", "before_relaxation": {"source": "a calculated one, made by putting other elements into a structure from the Materials Project or the Crystallography Open Database and relaxing it with the learned potential PET-OMat", "space_group": "P3m1", "cell": {"a": 4.632, "c": 7.305}, "sites": [["Na", "1a", 0, 0, 0], ["Na", "1b", "1/3", "2/3", 0.2709], ["Cd", "1c", "2/3", "1/3", 0.7218], ["Te", "1a", 0, 0, 0.5613], ["S", "1c", "2/3", "1/3", 0.0729]]}}, "notes_on_the_results": {"notes": ["Through its 1 Te and 3 S, Na1 shares edges with 3 Na and 3 Cd, and corners with 12 Na (Na–S/Te–Na 116 to 163°). Through its 3 Te and 3 S, Na2 shares edges with 9 Na and 3 Cd, and corners with 6 Na (Na–S/Te–Na 127 to 163°) and 6 Cd. Through its 3 Te and 1 S, Cd shares edges with 6 Na, and corners with 6 Na and 6 Cd (Cd–Te–Cd 105°).", "No moments survive from a start with parallel spins.", "The band gap is direct, at Γ."], "on_the_method": {"known_error": "On compounds with a large volume per atom in our tests, it missed measured formation enthalpies by 0.06 eV per atom and volumes by 1.7% on average. Its competing phases and elements may have used any of our builds. Put on one zero, their energies agreed within 0.13 meV per atom in nine of ten, but about one magnetic run in fifty ended in another state."}}, "run_times": {"relaxation_and_ground_state": ["The learned potential PET-MAD, first guess at the structure, which DFT may not use (5 atoms): 12 s on 4 vCPUs (Intel Xeon).", "r²SCAN+rVV10 single point, 3 runs (5 atoms): from 5 s (75 k-points) to 10 s (384 k-points) on 4 vCPUs (AMD EPYC), summing to 24 s.", "r²SCAN+rVV10 relaxation (5 atoms, 100 k-points, 5 steps): 10 s on 4 vCPUs (AMD EPYC).", "r²SCAN+rVV10 single point with band energies, 2 runs (5 atoms, 100 k-points): 7 s (bands at 7 k-points) and 10 s (bands at 68 k-points) on 4 vCPUs (AMD EPYC).", "r²SCAN+rVV10+SOC single point with band energies (5 atoms, 75 k-points, bands at 7 k-points): 11 s on 4 vCPUs (AMD EPYC).", "r²SCAN+rVV10+SOC single point with band energies (5 atoms, 75 k-points, with a search for the band edges over many further k-points): 6 s on 16 vCPUs (AMD EPYC).", "Together these used 6.5 vCPU-minutes."]}}